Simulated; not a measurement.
{"formula": "Zr2OsPtSb2", "space_group": "I-42d", "property": "Mössbauer parameters", "of": {"nucleus": "121Sb"}, "method": {"name": "r²SCAN", "program": "dft", "known_error": "In our tests its isomer shifts missed 16 measured ones by 0.5 mm/s on average, and its quadrupole couplings missed 83 measured ones of various elements, three of them Sb's, by 10% in the median."}, "notes": ["The parameters are for atoms at rest. Velocities are for the γ ray of 37.13 keV. The coupling is eQVzz, for the ground level's tabulated quadrupole moment Q of −543 mb (Stone, IAEA, INDC(NDS)-0833, 2021).", "The isomer shift is against InSb, from the density at the nucleus by a straight line that is fitted to the measured shifts of 16 sites. In our tests that line put InSb itself at +0.47 mm/s, and not at zero. How well it ranks similar crystals hasn't been tested.", "Spin–orbit coupling is left out, which can move the gradients at and beside Os, Pt and Sb. In our tests it moved some heavy elements' by next to nothing, and Bi's in Bi₂Se₃ by over half.", "Where the asymmetry is near 1, the signs and Vzz's axis say little.", "The remaining notes are on the crystal's structure and ground state.", "The gap in r²SCAN is typically 20 to 30% too narrow, by our tests."], "structure": {"cell": {"a": 6.363, "c": 12.701}, "sites": [["Zr", "8d", 0.249, 0.25, 0.125], ["Os", "4a", 0, 0, 0], ["Pt", "4b", 0, 0, 0.5], ["Sb", "8d", 0.7603, 0.25, 0.125]], "relaxed_in": "r²SCAN", "starting_structure": "a calculated one from the Open Quantum Materials Database"}, "values": {"sites": {"Sb": {"isomer_shift_mm_per_s": 2.51, "quadrupole_coupling_mm_per_s": 3.31, "Vzz_1e21_V_per_m2": -7.55, "asymmetry": 0.82, "Vzz_axis": "at 34° to its shortest bond (to Os)"}}}, "ground_state": {"method": "r²SCAN", "program": "dft", "energy_above_hull_meV_per_atom": 0, "magnetic_order": "none"}, "notes_on_the_results": {"notes": ["By Löwdin's projections, Sb's valence shell holds 1.54 s and 3.64 p electrons, of which the p orbital along the axis of Vzz holds 1.22 electrons, and the two across it 1.21 each on average. These counts move charge from anions to cations, so they compare only between sites with like neighbours, and to about 0.03 electron. In our tests an imbalance of under 0.2 electron followed the gradient poorly. In a few test crystals an s electron was worth about −19 mm/s of shift, and a p electron +1."]}, "run_times": {"this_property": ["r²SCAN single point with electric field gradients (12 atoms, 147 k-points): 17 s on 4 vCPUs (AMD EPYC).", "r²SCAN single point (12 atoms, 147 k-points): 23 s on 4 vCPUs (AMD EPYC).", "Together these used 2.7 vCPU-minutes."]}}